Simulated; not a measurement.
{"formula": "K2Ga3", "space_group": "I4/mmm", "property": "electronic permittivity and Born charges", "method": {"name": "HSE06 perturbation theory, with the ions held, on the structure from r²SCAN", "program": "dft", "known_error": "In our tests of HSE06 on 19 crystals without moments, the electronic permittivity was typically 2% from the measured one, and at worst 35% too low."}, "notes": ["The structure's stability wasn't tested in HSE06."], "caution": "Some of these results are doubtful; see the notes after them.", "values": {"electronic_permittivity": null, "refractive_index": null, "principal_refractive_indices": null, "birefringence": null, "reflectance_below_the_gap": null, "electronic_polarisability_Å3_per_formula_unit": null, "electronic_permittivity_tensor": null, "born_charges_e": null}, "structure": {"cell": {"a": 6.1, "c": 14.677}, "sites": [["K", "4d", 0, 0.5, 0.25], ["K", "4e", 0, 0, 0.3907], ["Ga", "4e", 0, 0, 0.1387], ["Ga", "8i", 0.2943, 0, 0]], "relaxed_in": "r²SCAN", "starting_structure": "a calculated one from the Materials Project"}, "ground_state": {"method": "r²SCAN", "program": "dft", "energy_above_hull_meV_per_atom": 0, "magnetic_order": "none"}, "notes_on_the_results": {"notes": ["Those differ slightly, which adds to the error of any difference between the runs, and can by itself fail a check.", "The numbers that follow are only as calculated, and are too unsure to count as results. The response to a field didn't converge with the k-points of our usual mesh, and no finer one was run.", "Electronic permittivity ε∞, with the ions held: 12.94 in the plane of a and b and 10.29 along c, with a mean of 12.06. Well below the gap and above the vibrations, the mean gives a refractive index of 3.473, and the birefringence is 0.390, with the lower index for a field along c.", "Born charges in e, as means over directions: K1 +1.07 (principal values +0.81, +0.81 and +1.57), K2 +1.09 (principal values +0.75, +1.27 and +1.27), Ga1 −1.23 (principal values −1.47, −1.47 and −0.75), Ga2 −0.47 (principal values −1.02, −0.78 and +0.41).", "Where the gap without exact exchange is narrow or closed, as it is here, HSE06's electronic permittivity can be far off.", "The remaining notes are on the crystal's structure and ground state.", "At its size, the gap in r²SCAN is typically 20 to 40% too narrow, by our tests, and can be under half the real one."]}, "run_times": {"this_property": ["HSE06 single point (10 atoms, 32 k-points): 18 s on 16 vCPUs (AMD EPYC).", "HSE06 DFPT permittivity and Born charges with their ground state (10 atoms, 32 k-points): 6.5 min on 32 vCPUs (AMD EPYC).", "r²SCAN DFPT permittivity and Born charges with their ground state (10 atoms, 32 k-points): 74 s on 4 vCPUs (Intel Xeon 6975P-C).", "r²SCAN DFPT permittivity and Born charges with their ground state (10 atoms, 147 k-points, 12×12×12 k-mesh for the density and further k-points of its own for the field's response): 4.4 min on 16 vCPUs (Intel Xeon).", "Together these used 4.8 vCPU-hours."]}}